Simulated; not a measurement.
{"formula": "VCoGe", "space_group": "Pnma", "property": "Bader charges", "method": {"name": "r²SCAN, with Bader's analysis of the density", "program": "our DFT code", "known_error": "In our tests on over 100 crystals, our DFT code's and VASP's mean charges of an element differed by 0.01 e in the median, and by about 0.3 e at most, in perchlorates, where our DFT code's match a calculation with all the electrons."}, "notes": ["A Bader charge is not an oxidation state: in a salt it's usually smaller, and in an alloy it also counts how the atoms share the space.", "Our own script averages the atoms' charges, and gives any maximum of the density on a bond between two like atoms of a non-metal or metalloid to those atoms.", "Electrons between the atoms, as in an electride, count as an atom's unless the density has a maximum there.", "The remaining notes are on the crystal's structure and ground state.", "r²SCAN puts the magnetic metals Cr, Fe and Co too low in energy beside many of their compounds, so one that has been made can seem unstable, most of all where that element is among its competing phases.", "r²SCAN can give a metal moments that are too large, or that the real one lacks, and can choose the wrong order.", "r²SCAN's large moments on V made several metals' volumes over 5% too large in our tests."], "caution": "The crystal's structure or ground state is in some doubt; see the notes after the results.", "values": {"mean_charges_e": {"V": 1.1, "Co": -0.41, "Ge": -0.69}, "mean_basin_volumes_Å3": {"V": 10.6, "Co": 12.5, "Ge": 15.8}}, "structure": {"cell": {"a": 5.965, "b": 3.775, "c": 6.912}, "sites": [["V", "4c", 0.0232, 0.25, 0.1863], ["Co", "4c", 0.1481, 0.25, 0.5507], ["Ge", "4c", 0.264, 0.25, 0.8761]], "relaxed_in": "r²SCAN", "starting_structure": "a calculated one from the Materials Project"}, "ground_state": {"method": "r²SCAN", "program": "our DFT code", "energy_above_hull_meV_per_atom": 97, "magnetic_order": "antiferromagnetic"}, "notes_on_the_results": {"notes": ["The remaining notes are on the crystal's structure and ground state.", "The crystal lies 97 meV per atom above another structure of this formula, one from Alexandria in space group F-43m.", "In its magnetic order, a distortion strains the crystal by up to 0.5% and shifts atoms by up to 0.02 Å, which is averaged out in the structure that is given."]}, "run_times": {"this_property": ["Our DFT code, r²SCAN single point with Bader charges (24 atoms, 300 k-points, spin-polarised): 63 s on 16 vCPUs (AMD EPYC)."]}}